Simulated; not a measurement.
{"formula": "Al2Se3", "space_group": "Cc", "property": "lattice thermal conductivity", "of": {"temperature_K": 300}, "method": {"name": "the phonons' Boltzmann equation with three-phonon, four-phonon and isotope scattering, and wave-like tunnelling between branches, on forces from r²SCAN+rVV10", "program": "The DFT code, phono3py 4.13 and FourPhonon 1.3, with our own scripts for the force constants", "known_error": "In our test of r²SCAN near 300 K on 44 crystals that are bonded in three dimensions, it lay typically 13% above single crystals' measured values and 50% above polycrystals', and one in ten was off by a factor of 2."}, "notes": ["The conductivity is a mean over directions, for the perfect lattice as it is at 0 K, whether or not that survives to this temperature.", "The force constants were fitted to the forces in 142 randomly displaced supercells, with Born charges found by perturbation theory with r²SCAN.", "The strongest bonds set the cubic forces' share, which says little of a loosely held atom.", "The carriers' medians are weighted by the heat that each mode carries, and that of the free path needn't be the product of the other two. These medians follow whichever modes still carry the heat, so more scattering can raise them.", "Branches are counted from the lowest at each wavevector.", "The phonons' mesh has 810 wavevectors, and a listed mode's share of the heat is that of all its equivalent wavevectors together. The modes nearest Γ also stand for the longer waves that the mesh misses, so their shares, and those of the lowest frequencies, depend on the mesh.", "Tunnelling between branches is in the conductivity, and is left out of the shares of the heat and of the medians.", "The grains' walls are taken to scatter every phonon. The values by axis within one grain include tunnelling.", "An element's sites are numbered in the order in which the structure lists them.", "Wavevectors q are in the reciprocal axes of the conventional cell.", "The remaining notes are on the crystal's structure and ground state.", "A crystal with this formula and space group has been made, but this one began from another, predicted structure, and needn't have the same arrangement of atoms.", "The gap in r²SCAN+rVV10 is typically 20 to 30% too narrow, by our tests."], "caution": "The crystal's structure or ground state is in some doubt; see the notes after the results.", "values": {"conductivity_W_per_m_K": 6.9, "conductivity_by_axis_W_per_m_K": {"a": 7.4, "b": 6.1, "c": 7.8}, "principal_conductivities_W_per_m_K": [6.1, 6.7, 8.1], "isotopically_pure_conductivity_W_per_m_K": 7.2, "conductivity_in_100_nm_grains_W_per_m_K": 3.8, "conductivity_by_axis_within_one_100_nm_grain_W_per_m_K": {"a": 4.0, "b": 3.3, "c": 4.5}, "frequency_below_which_heat_is_carried_in_100_nm_grains_cm-1": {"50%": 54, "90%": 123}, "percent_of_heat_by_the_lowest_three_branches_in_100_nm_grains": 65, "lattice_thermal_diffusivity_mm2_per_s": 4.6, "isochoric_heat_capacity_MJ_per_m3_K": 1.5, "heat_carriers": {"median_free_path_nm": 89, "median_speed_km_per_s": 2.2, "median_lifetime_ps": 34, "percent_of_heat_capacity_that_carries_half_the_heat": 1.3}, "frequency_below_which_heat_is_carried_cm-1": {"50%": 43, "90%": 101}, "percent_of_heat_by_frequency_cm-1": {"0 to 20": 12, "20 to 40": 33, "40 to 60": 30, "60 to 80": 8, "80 to 100": 6, "100 to 120": 4, "120 to 140": 3, "over 140": 3}, "percent_of_heat_by_branch": {"1": 33, "2": 26, "3": 20, "4": 2, "5": 2, "6": 3, "7 to 30": 14}, "modes_that_carry_the_most_heat": [{"branch": 1, "at": "q = (0, 1/5, 1/9)", "equivalent_wavevectors": 4, "frequency_cm-1": 18, "speed_km_per_s": 2.7, "lifetime_ps": 130, "percent_of_heat": 1.8}, {"branch": 3, "at": "q = (0, 1/5, 1/9)", "equivalent_wavevectors": 4, "frequency_cm-1": 34, "speed_km_per_s": 4.1, "lifetime_ps": 48, "percent_of_heat": 1.5}, {"branch": 3, "at": "q = (1/9, 1/5, 0)", "equivalent_wavevectors": 4, "frequency_cm-1": 32, "speed_km_per_s": 3.9, "lifetime_ps": 53, "percent_of_heat": 1.5}, {"branch": 1, "at": "q = (1/9, 1/5, 0)", "equivalent_wavevectors": 4, "frequency_cm-1": 18, "speed_km_per_s": 2.7, "lifetime_ps": 96, "percent_of_heat": 1.4}, {"branch": 3, "at": "q = (0, 1/5, 0)", "equivalent_wavevectors": 2, "frequency_cm-1": 23, "speed_km_per_s": 3.8, "lifetime_ps": 82, "percent_of_heat": 1.4}, {"branch": 3, "at": "q = (0, 0, 1/9)", "equivalent_wavevectors": 2, "frequency_cm-1": 29, "speed_km_per_s": 4.8, "lifetime_ps": 54, "percent_of_heat": 1.4}, {"branch": 3, "at": "q = (1/9, 0, 0)", "equivalent_wavevectors": 2, "frequency_cm-1": 26, "speed_km_per_s": 4.3, "lifetime_ps": 65, "percent_of_heat": 1.3}, {"branch": 3, "at": "q = (1/9, 0, −1/9)", "equivalent_wavevectors": 2, "frequency_cm-1": 27, "speed_km_per_s": 3.9, "lifetime_ps": 80, "percent_of_heat": 1.3}], "heat_capacity_weighted_anharmonic_linewidth_percent_of_frequency": 0.8, "cubic_forces_at_classical_thermal_displacements_percent_of_harmonic": 17, "four_phonon_percent_of_heat_carrying_phonons_scattering": 9, "tunnelling_percent_of_conductivity": 2}, "structure": {"cell": {"a": 6.68, "b": 11.725, "c": 6.656, "beta": 108.64}, "sites": [["Al", "4a", 0, 0.0847, 0], ["Al", "4a", 0.0314, 0.2525, 0.5026], ["Se", "4a", 0.1352, 0.4152, 0.3644], ["Se", "4a", 0.1457, 0.2542, 0.8877], ["Se", "4a", 0.1586, 0.0792, 0.3837]], "relaxed_in": "r²SCAN+rVV10", "starting_structure": "a calculated one from the Alexandria database"}, "ground_state": {"method": "r²SCAN+rVV10", "program": "dft", "energy_above_hull_meV_per_atom": 5, "magnetic_order": "none"}, "notes_on_the_results": {"notes": ["The direction of the lowest principal value lies along b.", "The conductivity would be 11% higher without four-phonon scattering, and unchanged in the relaxation-time approximation.", "Our own correction for the longest sound waves, which phono3py's mesh samples poorly, gives 11% of the conductivity.", "By the fitted force constants, the lowest optical mode at Γ is 65 cm⁻¹, moving the atoms mostly along a, with 85% of its kinetic energy on Se (47% on Se1 and 21% on Se3) and 15% on Al; and the lowest mode of the waves that double the cell, at q = (0, 0, 1/2), is 48 cm⁻¹, with 83% of its kinetic energy on Se (33% on Se1 and 26% on Se3) and 17% on Al. A mode can be low because its atoms are heavy, so these shares needn't show which atom is held most loosely.", "A separate calculation of its harmonic spectrum, by frozen waves, found no imaginary mode at its own wavevectors.", "The remaining notes are on the crystal's structure and ground state.", "The crystal lies 5 meV per atom above another structure of this formula, one built by analogy with a form of GaCrSe₃, in space group Pnma."]}, "run_times": {"this_property": ["Drawing of randomly displaced supercells: 1 s on 4 vCPUs (AMD EPYC).", "r²SCAN+rVV10 single point, 144 runs: from 5 s (30 atoms, 9 k-points) to 31 s (50 atoms, 6 k-points) on 16 vCPUs, summing to 33 min.", "r²SCAN+rVV10 single point, 2 runs (30 atoms, 2×2×2 k-mesh): 14 s each on 4 vCPUs (AMD EPYC).", "r²SCAN DFPT permittivity and Born charges with their ground state (10 atoms, 4×4×4 k-mesh, further k-points of its own for the field's response): 52 s on 16 vCPUs (Intel Xeon).", "phono3py and FourPhonon, phonon Boltzmann transport with three-phonon scattering and randomly sampled four-phonon processes, after a fit of force constants to given forces (10 atoms, 810 three-phonon q-points): 4.3 min on 16 vCPUs (Intel Xeon).", "Together these used 10 vCPU-hours."]}}